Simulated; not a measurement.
{"formula": "Ba3Sc2O7", "space_group": "I4/mmm", "property": "surface energy and work function", "of": {"face": "(1 0 3)", "terminations": ["O, with Ba at 0.30 Å and ScO at 1.06 Å beneath it as cut", "O, with ScO at 1.06 Å beneath it as cut"]}, "method": {"name": "r²SCAN on a slab", "program": "dft", "known_error": "In our r²SCAN tests on four faces of Fe and Ni, work functions were 0.25 to 1.0 eV too low, and Fe's mean surface energy matched measurement; other magnets' are untested."}, "notes": ["The slab was started in the crystal's magnetic order, and no other was tried at the face.", "The surface stress is rough: in our test on one face of a metal, it went from 0.8 to 1.9 N/m with the mesh and the thickness.", "The moments are sizes, for each element's outermost atoms, however deep those lie. Each is within a sphere whose radius is about 0.4 of its atom's shortest bond, so a change in that bond at the face changes the value by that alone.", "The cut isn't flat, but goes round some atoms.", "The cut breaks 26.8 Ba–O (2.65 to 2.96 Å) and 3.8 Sc–O (2.09 Å) bonds per nm², for the two new faces together.", "The slab's two sides differ, so its energy and stress are their means, and any pair of numbers is in the order of the terminations.", "The slab is bare and stoichiometric. A learned potential (PET-OMat) chose its cut and starting positions, from which r²SCAN relaxed it, with its middle held. A reconstruction may have been missed, and no other thickness was tried.", "The remaining notes are on the crystal's structure and ground state.", "r²SCAN can give a metal moments that are too large, or that the real one lacks, and can choose the wrong order."], "caution": "The crystal's structure or ground state is in some doubt; see the notes after the results.", "values": {"mean_surface_energy_J_per_m2": 0.94, "work_function_eV": [4.06, 5.33], "mean_tensile_surface_stress_averaged_over_directions_N_per_m": 0.0, "outer_atoms_move_out_from_slab_middle_A": [{"O": -0.56}, {"O": -0.56}], "moment_within_spheres_of_topmost_atoms_μB": [{"O": 0.72}, {"O": 0.76}], "their_moment_within_spheres_in_the_crystal_μB": [{"O": 0.28}, {"O": 0.28}]}, "structure": {"cell": {"a": 4.179, "c": 21.649}, "sites": [["Ba", "2a", 0, 0, 0], ["Ba", "4e", 0, 0, 0.1832], ["Sc", "4e", 0, 0, 0.4031], ["O", "2b", 0, 0, 0.5], ["O", "4e", 0, 0, 0.3058], ["O", "8g", 0, 0.5, 0.096]], "relaxed_in": "r²SCAN", "starting_structure": "a calculated one from the Alexandria database", "slab": {"atoms": 36, "thickness_A": 10.8, "surface_cell": {"a": 4.18, "b": 12.68, "gamma": 99.5}}}, "ground_state": {"method": "r²SCAN", "program": "dft", "energy_above_hull_meV_per_atom": 81, "magnetic_order": "ferromagnetic", "kind_of_order_is_decided_in_this_method": false}, "notes_on_the_results": {"notes": ["Another cut of this face gives 0.97 J/m², as the mean of its two sides.", "Another cut of this face gives 0.95 J/m².", "The remaining notes are on the crystal's structure and ground state.", "The magnetic order is undecided, since the lowest states are too close to rank with confidence.", "The crystal's carriers and moments are those of holes in its anions' p bands. A functional without exact exchange spreads such holes too far, and so can a hybrid on the same symmetric structure. A real crystal would probably trap them, on single anions or in bonds between two, and not be a magnetic metal."]}, "run_times": {"this_property": ["The learned potential PET-OMat, first guess at the structure, which DFT may not use (12 atoms): 9 s on 4 vCPUs (Intel Xeon).", "The learned potential PET-OMat, screening and relaxations of candidate slabs, 4 runs: from 81 s (at most 96 atoms, 1 face) to 5.1 min (at most 96 atoms, 13 faces) on 16 vCPUs (AMD EPYC), summing to 9.4 min.", "r²SCAN relaxation in a fixed cell, 6 runs (spin-polarised, cell with vacuum): from 15 s (12 atoms, 81 k-points, 4 steps) to 9.1 min (36 atoms, 27 k-points, 13 steps) on 16 vCPUs (AMD EPYC), summing to 25 min.", "r²SCAN single point, 11 runs (spin-polarised): from 16 s (12 atoms, 169 k-points, cell with vacuum) to 7.6 min (72 atoms, 35 k-points, cell with vacuum) on 16 vCPUs (AMD EPYC), summing to 33 min.", "Together these used 18 vCPU-hours.", "These runs were for 6 cuts of its faces together."]}}